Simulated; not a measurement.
{"formula": "ZrRe2", "space_group": "P6_3/mmc", "property": "relaxed structure and formation energy", "method": {"name": "r²SCAN", "program": "our DFT code", "known_error": "On alloys and other crystals with few anions or none in our tests, it missed measured formation enthalpies by 0.05 eV per atom and volumes by 1.5% on average. Its competing phases and elements may have used one too. Put on one zero, their energies agreed within 0.13 meV per atom in nine of ten, but about one magnetic run in fifty ended in another state."}, "notes": ["A learned potential took the relaxation's first steps, and DFT finished it. No distortion of lower symmetry was looked for, except any that an order of spins or orbitals brings, so the crystal may be unstable against one.", "The values with spin–orbit coupling rest on a further run, with no atom moved. All the others leave it out. In our tests on six compounds, our DFT code and VASP differed by 0.01 eV per atom on average in the coupling's effect on the formation energy.", "The hull is built from a list of measured and predicted phases of these elements, in the same method. Most of those were relaxed by a learned potential and then loosely by DFT, which in a few left the potential's cell as it was.", "In our tests the cohesive energies of 22 transition metals missed by 0.4 eV per atom on average, and a compound carries its elements' errors in proportion.", "The states at the Fermi level are averaged over about 0.1 eV.", "A label such as Re1 counts that element's sites, in the structure's order.", "The formation energy is relative to ω-Zr (lower in r²SCAN than its usual form) and hcp Re.", "The relaxed crystal is itself among the listed phases, one from the Materials Project."], "structure": {"cell": {"a": 5.274, "c": 8.651}, "sites": [["Zr", "4f", "1/3", "2/3", 0.0621], ["Re", "2a", 0, 0, 0], ["Re", "6h", 0.8286, 0.6572, 0.25]], "relaxed_in": "r²SCAN", "before_relaxation": {"source": "a calculated one from the Materials Project", "space_group": "P6_3/mmc", "cell": {"a": 5.285, "c": 8.657}, "sites": [["Zr", "4f", "1/3", "2/3", 0.0614], ["Re", "2a", 0, 0, 0], ["Re", "6h", 0.8286, 0.6572, 0.25]]}}, "values": {"formation_energy_eV_per_atom": -0.412, "energy_above_hull_meV_per_atom": 0, "cohesive_energy_eV_per_atom": 7.34, "band_gap_eV": 0.0, "states_at_fermi_level_per_eV_per_atom": 0.76, "unenhanced_sommerfeld_coefficient_mJ_per_K2_per_mol_of_atoms": 1.79, "density_g_per_cm3": 14.78, "volume_Å3_per_atom": 17.36, "magnetic_order": "none", "formation_energy_with_spin_orbit_eV_per_atom": -0.423, "band_gap_with_spin_orbit_eV": 0.0, "states_at_fermi_level_with_spin_orbit_per_eV_per_atom": 0.79, "dimensions_of_bonding": 3, "is_polar": false, "nearest_neighbours_Å": {"Re–Re": 2.56, "Zr–Re": 3.08}, "neighbours": {"Zr": "12 Re (3 at 3.08, 3 at 3.09 and 6 at 3.10 Å) and 4 Zr (3 at 3.23 and 1 at 3.25 Å)", "Re1": "6 Re at 2.67 Å and 6 Zr at 3.09 Å [icosahedron]", "Re2": "6 Re (2 at 2.56, 2 at 2.67 and 2 at 2.71 Å) and 6 Zr (2 at 3.08 and 4 at 3.10 Å) [icosahedron]"}, "lowest_mixture_of_other_formulas": [{"formula": "Zr21Re25", "space_group": "R-3c", "share_of_atoms": 0.566, "formation_energy_eV_per_atom": -0.387}, {"formula": "Zr5Re24", "space_group": "I-43m", "share_of_atoms": 0.434, "formation_energy_eV_per_atom": -0.256, "structure_is_from": "the Materials Project"}], "energy_above_that_mixture_meV_per_atom": -82}, "measured": ["The measured Debye temperature is 297 K, from the heat capacity, on a polycrystal (Mandal et al., arXiv:2409.10941, 2024).", "The measured electron–phonon coupling is 0.7, by McMillan's formula from the critical temperature, from the heat capacity, on a polycrystal (Mandal et al., arXiv:2409.10941, 2024).", "The measured superconducting critical temperature is 6.46 K, from the heat capacity, on a polycrystal (Mandal et al., arXiv:2409.10941, 2024).", "The measured Sommerfeld coefficient is 12.9 mJ/K² per mole of formula units, at low temperatures, from the heat capacity, on a polycrystal (Mandal et al., arXiv:2409.10941, 2024).", "Measured: Sommerfeld coefficient 4.3 mJ/(K² mol of atoms) (at low temperatures, from the heat capacity, on a polycrystal).", "Measured: band gap 0 eV (C14, a metal, no gap)."], "notes_on_the_results": {"notes": ["Another structure of this formula, in space group P6_3/mmc too but with its atoms arranged differently, lies 21 meV per atom above the crystal.", "No lower state came from starting with parallel or opposed spins."]}, "run_times": {"relaxation_and_ground_state": ["Our DFT code, r²SCAN single point, 15 runs (12 atoms): from 9 s (196 k-points, light settings) to 34 s (196 k-points, spin-polarised, light settings) on 4 vCPUs (AMD EPYC), summing to 5.1 min.", "Our DFT code, r²SCAN single point, 4 runs (spin-polarised, light settings): from 16 s (12 atoms, 196 k-points) to 40 s (24 atoms, 96 k-points) on 16 vCPUs (AMD EPYC), summing to 1.7 min.", "Our DFT code, r²SCAN relaxation, 2 runs (12 atoms): 9 s (245 k-points, 5 steps) and 23 s (600 k-points, 4 steps) on 16 vCPUs (AMD EPYC).", "Our DFT code, r²SCAN single point with band energies (12 atoms, 320 k-points, bands at 125 k-points): 11 s on 16 vCPUs (AMD EPYC).", "Our DFT code, r²SCAN single point with density of states (12 atoms, 144 k-points, 1,152-point k-mesh for the density of states): 10 s on 16 vCPUs (AMD EPYC).", "Our DFT code, r²SCAN+SOC single point with density of states (12 atoms, 144 k-points, 1,152-point k-mesh for the density of states): 29 s on 16 vCPUs (AMD EPYC).", "Together these used 69 vCPU-minutes."]}}